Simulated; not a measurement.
{"what": "Modifying a surface, as before an etch: added H, on bare Ru(10-10)", "coverage": "12 H atoms in the cell, which is 13.1 per nm², or 3/2 for each (1×1) cell of the unreconstructed face", "series": "The coverage changes, through 1, 2, 4, 6, 8, 12, 16 and 24 in the cell.", "method": "Plane-wave PAW DFT in our DFT code, with a smooth cutoff centred on 570 eV, a shifted 3×4 mesh, a dipole correction, and Gaussian smearing of 0.2 eV, extrapolated to zero. Slabs and gases were relaxed in r²SCAN+rVV10. RPBE and rev-vdW-DF2 are single points on the r²SCAN+rVV10 structures and lattice, and of those only rev-vdW-DF2 has dispersion. The cell keeps the untreated lattice, so a modified layer can be strained. Energies have no zero-point, thermal or spin–orbit terms, and none is a barrier. Each slab's energy had a search for lower electronic states, spin-polarised ones included. Each gas is the lowest of a few shapes, in each functional's own lowest spin, which needn't be the measured ground state.", "starting_surface": "Ru₆₄, over 91.7 Å². The slab was cut from the bulk crystal, with 8 atomic layers. The lowest 2 are held at the bulk's places.", "search": "Basin hopping with short anneals, on the learned potentials PET-MAD-XS and PET-MAD-S (1.6), which have no spin, tried 15,273 structures, with the added atoms on the surface, in its bonds and beneath it. The lowest structures with other added elements were also tried here, first on a learned potential. The surface's own atoms could move, but none was added or lost. A structure didn't count if a molecule had come off (but for a hydride that hydrogen bonds hold), if two like added atoms had bonded, if one lay among the held atoms, or if it stood over 6 Å above the starting top. DFT calculated 16 of them and relaxed 5, with PET-MAD-S choosing the optimiser's steps. The lowest in this cell needn't be the real surface's form, nor one that it can reach.", "known_errors": "This kind's check against measurements passed for structures, and missed for energies and levels. In r²SCAN+rVV10, 25 bond lengths of adatoms on metals, Si and Ge were off by a mean 1.3% (0.03 Å), and the commonest site was right in all 30 layers, though for I on Ni(100) the lowest structure was a rebuilt one, and not the measured overlayer. It overbound H, O, Cl and I on metals by a mean 12% of the bond to the free atom (0.41 eV in 14 cases, against a mark of 8%), and by 28% in the four with a halogen. On those 14, rev-vdW-DF2 erred by 12% and RPBE by 5%. They take the lowest calculated coverage, which can be below the measured one. In r²SCAN+rVV10, eight changes of a work function, ionisation energy or electron affinity were off by a mean 38% (0.51 eV, against a mark of 25%), and 11 of 12 measured signs were right. The largest error was 87% (2.6 eV), for O on diamond, where the search found a rebuilt layer that the real surface needn't have. Against nine measured enthalpies of reactions among main-group gases, the bare electronic energies were off by a mean 2% (0.16 eV) in r²SCAN+rVV10, 8% in RPBE, 5% in rev-vdW-DF2 and 2% in HSE06. Against four of tungsten's fluorides, which also lack spin–orbit coupling, r²SCAN+rVV10 overbound by a mean 7% (0.9 eV). Removal energies haven't been checked against measurements, and aren't etch rates. They can jump by several eV between coverages, with how well the hole heals. Of about 1,600 whose remaining atoms another calculation also reached, a fifth were over 10% lower with the rest in its lowest known form. RPBE's removal energies can be far below the others'. In one test each on Si, TiN and HfO₂, relaxing the slabs in RPBE at its own volume raised them by 1, 5 and 19% (up to 0.65 eV), which closed under a fifth of that difference. A second search, twice as hard and from another seed, ended over 0.05 eV a cell above or below the first in 3 of 78 plain overlayers, and in 33 of 76 rebuilt layers. Those 33 differed by a median 3% of the mean reaction energy (0.04 eV), and four by over 10%. On the same structures and one k-point, VASP differed from our DFT code by a mean 0.7% in both 173 reaction energies (0.01 eV) and 100 removal energies (0.03 eV).", "doubts": ["Some of these results are doubtful; see the notes after them."], "lowest_structure_in_r²SCAN+rVV10": "The added atoms lie on the surface, and break none of its back bonds.", "reaction_energies_eV (negative is downhill)": [{"reaction": "1/2 H₂(g) → H(surface)", "mean_from_the_starting_surface": {"r²SCAN+rVV10": -0.61, "RPBE": -0.39, "rev-vdW-DF2": -0.54}, "methods_on_its_sign": "they agree", "mean_from_8_to_12_in_the_cell": {"r²SCAN+rVV10": -0.53, "RPBE": -0.28, "rev-vdW-DF2": -0.46}}, {"reaction": "H(g) → H(surface)", "mean_from_the_starting_surface": {"r²SCAN+rVV10": -2.95, "RPBE": -2.68, "rev-vdW-DF2": -2.97}, "methods_on_its_sign": "they agree"}], "taking_off_an_atom": {"about": "The energy to take one atom of the surface into the gas, alone or with ligands from within 5 Å. PET-MAD-S ranked up to 12 unlike atoms that have enough within that reach, mostly with only their own and the nearest others, and DFT relaxed what the easiest of those left behind. That had no further search, so each value is an upper bound on its reaction's energy in this cell. A lone atom was taken from a modified site. Bonds and moves are net changes, since a like atom can drop into the hole. Only these products were tried.", "from_this_surface": [{"leaves_as": "Ru(g)", "its_unpaired_electrons_in_r²SCAN+rVV10": 4, "energy_eV": {"r²SCAN+rVV10": 7.93, "RPBE": 7.08, "rev-vdW-DF2": 8.34}, "methods_on_the_sign": "they agree", "bonds_cut": {"Ru–Ru": 8, "Ru–H": 3}, "net_bonds_gained_by_the_rest": {"Ru–H": 1}, "atoms_tried": 2, "largest_move_of_the_rest_Å": 1.12, "doubts": ["Some of these results are doubtful; see the notes after them."], "notes_on_the_results": {"doubts": ["It's magnetic in r²SCAN+rVV10 (7.5 μB over all atoms) but hardly or not at all in RPBE, so that may be r²SCAN's known excess of magnetism."]}}], "from_the_starting_surface": [{"leaves_as": "Ru(g)", "its_unpaired_electrons_in_r²SCAN+rVV10": 4, "energy_eV": {"r²SCAN+rVV10": 7.91, "RPBE": 6.92, "rev-vdW-DF2": 8.22}, "methods_on_the_sign": "they agree", "bonds_cut": {"Ru–Ru": 8}, "atoms_tried": 3, "largest_move_of_the_rest_Å": 0.07, "doubts": ["Some of these results are doubtful; see the notes after them."], "notes_on_the_results": {"doubts": ["It's magnetic in r²SCAN+rVV10 (13.0 μB over all atoms) but hardly or not at all in RPBE, so that may be r²SCAN's known excess of magnetism.", "In r²SCAN+rVV10 the program warned of: unconfirmed state.", "In RPBE the program warned of: unconfirmed state.", "In rev-vdW-DF2 the program warned of: unconfirmed state."]}}]}, "the_modified_layer": {"about": "All in r²SCAN+rVV10, as means over each group. For the surface's own atoms, two numbers are the values before and after the modification. Bonds are judged by distance. A back bond joins two of the starting surface's atoms, other than H and terminal groups, and counts as broken once it's 25% longer or another atom has gone into it. ICOHP (more negative for a stronger covalent bond, and not a bond energy) and the bond order ICOBI come from our DFT code's own, still provisional projection, and compare only between bonds of the same elements. Bader's charges are left out where their basins are in doubt. Löwdin's depend on the projection, and show only trends.", "added_atoms": [{"atoms": "8 H, bonded to 3 Ru", "height_over_those_Å": 1.06, "Bader_charge_e": -0.24, "Löwdin_charge_e": -0.18, "H–Ru": {"length_Å": 1.899, "ICOHP_eV": -1.52, "ICOBI": 0.22}}, {"atoms": "4 H, bonded to 2 Ru", "height_over_those_Å": 1.2, "Bader_charge_e": -0.25, "Löwdin_charge_e": -0.18, "H–Ru": {"length_Å": 1.802, "ICOHP_eV": -2.14, "ICOBI": 0.33}}], "lowest_and_highest_added_atom_over_the_starting_top_Å": [0.88, 1.28], "mean_distance_to_the_nearest_like_added_atom_Å": {"H": 2.39}, "the_surface's_atoms": [{"atoms": "8 Ru, bonded to 1 H of the added atoms", "rise_Å": -0.02, "Bader_charge_e": [-0.03, 0.11], "change_of_Löwdin_charge_e": 0.13, "back_bonds_an_atom": {"before": 10.0, "kept": 10.0}, "kept_back_bonds": {"to": "Ru", "length_Å": [2.642, 2.646], "ICOHP_eV": [-1.56, -1.52], "ICOBI": [0.337, 0.321]}}, {"atoms": "8 Ru, bonded to 3 H of the added atoms", "rise_Å": 0.08, "Bader_charge_e": [-0.04, 0.22], "change_of_Löwdin_charge_e": 0.15, "size_of_the_Hirshfeld_moment_μB": [0.75, 0.03], "back_bonds_an_atom": {"before": 8.0, "kept": 8.0}, "kept_back_bonds": {"to": "Ru", "length_Å": [2.627, 2.658], "ICOHP_eV": [-1.64, -1.42], "ICOBI": [0.386, 0.316]}}], "broken_back_bonds_in_the_cell": 0, "the_cell's_net_and_summed_absolute_moments_μB": {"before": [-0.0, 13.8], "after": [-0.01, 7.4], "note": "6.5 of that last sum lies on the held atoms at the slab's back, and not in the modified layer."}}, "levels_eV": {"work_function_before_and_after": {"r²SCAN+rVV10": [4.86, 5.47], "RPBE": [4.57, 5.21], "rev-vdW-DF2": [5.01, 5.55]}, "its_change": {"r²SCAN+rVV10": 0.61, "RPBE": 0.65, "rev-vdW-DF2": 0.53}}, "other_structures": {"others_that_r²SCAN+rVV10_relaxed_to_within_0.01_to_0.2_eV_a_cell": 1, "some_with_other_sites_or_bonds (which needn't be the next lowest)": [{"r²SCAN+rVV10_energy_above_this_one_eV_a_cell": 1.08, "added_atoms": "6 H bonded to 3 Ru; 5 H bonded to 2 Ru; 1 H bonded to 6 Ru, with at least one of those over 0.6 Å above it. Broken bonds of the surface's own: 0."}]}, "structure": {"about": "Relaxed in r²SCAN+rVV10, in Cartesian Å, and without its 32 deepest atoms.", "cell": [[10.788, 0.0, 0.0], [0.0, 8.504, 0.0], [0.0, 0.0, 27.0]], "added": ["H 9.44 3.17 10.92", "H 6.74 7.45 10.91", "H 1.35 7.44 10.91", "H 4.05 3.21 10.91", "H 9.44 0.00 10.52", "H 1.35 2.13 10.52", "H 6.74 2.13 10.52", "H 9.44 6.38 10.52", "H 6.74 4.26 10.51", "H 4.05 6.38 10.51", "H 4.05 0.00 10.51", "H 1.35 4.26 10.51"], "others": ["Ru 8.10 3.19 9.72", "Ru 8.09 7.44 9.71", "Ru 10.78 3.19 9.71", "Ru 0.00 7.44 9.71", "Ru 2.70 3.19 9.71", "Ru 2.69 7.44 9.71", "Ru 5.39 3.19 9.71", "Ru 5.40 7.44 9.71", "Ru 9.44 1.06 8.94", "Ru 6.74 1.06 8.94", "Ru 9.44 5.31 8.94", "Ru 6.74 5.31 8.94", "Ru 1.35 1.06 8.94", "Ru 1.35 5.31 8.94", "Ru 4.05 1.06 8.94", "Ru 4.05 5.32 8.94", "Ru 9.44 3.19 7.44", "Ru 1.35 7.44 7.44", "Ru 6.74 7.44 7.44", "Ru 4.05 3.19 7.44", "Ru 6.74 3.19 7.39", "Ru 9.44 7.44 7.39", "Ru 1.35 3.19 7.39", "Ru 4.05 7.44 7.39", "Ru 10.79 1.06 6.66", "Ru 5.39 1.06 6.66", "Ru 8.09 1.06 6.66", "Ru 5.39 5.31 6.66", "Ru 2.70 1.06 6.66", "Ru 10.79 5.31 6.66", "Ru 8.09 5.31 6.66", "Ru 2.70 5.31 6.66"]}, "notes_on_the_results": {"doubts": ["It's magnetic in r²SCAN+rVV10 (7.4 μB over all atoms) but hardly or not at all in RPBE, so that may be r²SCAN's known excess of magnetism.", "Of the starting surface: It's magnetic in r²SCAN+rVV10 (13.8 μB over all atoms) but hardly or not at all in RPBE, so that may be r²SCAN's known excess of magnetism."]}, "run_times": ["r²SCAN+rVV10 relaxation of the starting surface in our DFT code, with other functionals' single points (64 atoms): 5,924 s on 16 vCPUs (AMD EPYC).", "r²SCAN+rVV10 relaxations of a gas in our DFT code, with other functionals' single points, 3 runs (1 to 2 atoms): 29 to 407 s each on 8 vCPUs (AMD EPYC).", "relaxations with the treatment undone, on the learned potential PET-MAD-S (1.6): 24 s on 32 vCPUs (Intel Xeon).", "r²SCAN+rVV10 relaxations of the surfaces that products leave behind, in our DFT code, with other functionals' single points, 2 runs (63 to 75 atoms): 1,883 to 2,002 s each on 32 vCPUs (AMD EPYC, Intel Xeon).", "basin hopping on the learned potentials PET-MAD-XS and PET-MAD-S (1.6), 2 runs (76 atoms): 1,078 to 1,312 s each on 16 vCPUs (AMD EPYC, Intel Xeon).", "r²SCAN+rVV10 relaxations of a coverage's candidates in our DFT code, with other functionals' single points (76 atoms): 13,018 s on 32 vCPUs (Intel Xeon).", "relaxations with a learned potential, and not DFT (76 atoms): 1 s on one shared H100."]}